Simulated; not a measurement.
{"property": "hyperfine couplings of a paramagnetic defect, as ESR and ENDOR would see them", "host": "wurtzite AlN", "formula": "AlN", "defect": "Y on a site of Al next to Y on a site of Al", "symbol": "Y_Al–Y_Al", "charge": -1, "spin_S": "1/2", "method": "Every coupling is calculated by DFT, and not measured, in the plane-wave PAW program VASP 6.6.1 (a patched build), with the tensors as in Szász, Hornos, Marsman and Gali (Phys. Rev. B 88, 075202). Each is under its method's name: the screened hybrid HSE06; DD-PBE0, an unscreened hybrid with a share of 1/ε∞ = 0.236 of exact exchange (with ε∞ from r²SCAN in our DFT code); the meta-GGA r²SCAN; or the GGA PBEsol. With less exact exchange a trapped carrier tends to spread further. The cell has 160 sites, on r²SCAN's lattice from our DFT code, with the Γ point alone, a cutoff of 400 eV and the PAW files Al_GW, N and Y_sv. The starting structure and the spin came from an earlier search over sites, shapes and spins, in r²SCAN and HSE06 in our DFT code. HSE06 relaxed it at that spin, aiming at forces under 0.05 eV/Å. Each method was then made self-consistent at that one structure and spin, from HSE06's orbitals. To show the one k-point's error, which is probably smaller in the hybrids, PBEsol was also run on a 2×2×2 Monkhorst–Pack mesh. The contact term includes VASP's perturbative term for the core's polarisation at N, which VASP finds with a GGA's potential in every method. It leaves out the frozen core's polarisation at Al and Y. The calculation is scalar-relativistic, with no spin–orbit coupling, and so has no g shift and no orbital term. It has no vibrations either. Nuclear spins, moments and abundances are from EasySpin's table, after Stone (IAEA INDC(NDS)-0658 and 0650).", "lab_check": "Couplings of a host's own d metal, or of a guest like it, with spin in its d shell are hardly checked, and may be as poor as those of other transition metals. For transition-metal guests' own nuclei, the method missed its check against 28 measured couplings: HSE06's median error in a coupling's size was 39%, with 8 within 30%. DD-PBE0's was 39%, r²SCAN's 51% and PBEsol's 48%. Even the 16 d³ and d⁵ ions of V to Fe, which have little orbital moment, were all too small in size in HSE06, by 30 to 57%. The 5 d⁷ and d⁸ ions of Co, Ni and Cu, whose orbital term is left out, were all too large, by 15 to 216%. For nuclei other than transition-metal guests' own, the method passed its check against 73 measured couplings of 45 centres: HSE06's median error in a coupling's size was 7%, with 65 within 30%. DD-PBE0's was 7%, r²SCAN's 10% and PBEsol's 19%. HSE06's median error in 16 measured quadrupole couplings' sizes was 8%, and 58 of 71 centres had the point group of their source's model. Signs weren't checked, and many of the measured values were read from abstracts or from others' tables. Another 8 measured centres have no finished calculation.", "known_error": "In tests in HSE06 on a few centres, the largest coupling of the atom with the most spin changed by up to 7% in a cell twice as large (5 centres, in SiC, AlN, Si₃N₄ and HfO₂), by up to 3% with a higher cutoff and finer grids (9 centres), and by under 1% when relaxed further (10). In the first two of those tests, weaker couplings changed by up to 11% and 6%. All of those were at the Γ point. For five more centres in smaller cells of InGaZnO₄, In₂O₃ and ZnO, three of them at a mean-value point, the higher cutoff and finer grids changed none by over 4%. In narrower gaps the spin reaches further, and the errors are larger: for Se⁺ in Si, in PBEsol, 512 sites on a mesh changed the nearest Si's coupling by about 20%, and a weaker one by over a factor of two. Each PAW file was tested on a few small radicals or free ions, against all-electron X2C in PySCF in the same functional, with the coupling's operator by our own code. Each isotope below has VASP's error in a for the worst test with s-like spin, and for the worst with pure p or d spin, whose a comes from polarisation alone, where there was such a test. Those errors are percentages of the all-electron HSE06 value, and a positive one lies on the side away from zero. With p or d spin, much of r²SCAN's and PBEsol's difference from HSE06 in a is this error in the core's treatment, so b and the atoms' spins compare the functionals more fairly. The field gradients weren't tested in that way. Quadrupole couplings of B, Zn, Ga, Ge and In may be somewhat off. Searching 61 defects again, with three times the random moves, found a lower state at 7 of their 183 stable charges (4%).", "definitions": "Couplings are for H = S·A·I, with the state's whole spin S, and include the sign of the isotope's magnetic moment. The isotropic part a is the contact term. The axial part b is half of the dipolar principal value of largest size, so an axial tensor has a + 2b along its axis and a − b across it. At g = 2, 28.0 MHz splits a line by 1 mT. Vzz is the electric field gradient's principal value of largest size, and η is |Vxx − Vyy|/|Vzz|. In the methods other than HSE06, b and Vzz are from the principal values whose axes lie nearest to HSE06's. An atom's spin is the net spin, in electrons, of all the space that is nearer to it than to any other atom, so a vacancy's is shared among its neighbours. The parts by angular momentum are those within its PAW sphere, which misses much of a diffuse orbital and can take in some of a neighbour's. Places are in Å from the defect's middle. They and the axes are in the Cartesian frame of the primitive cell below. A small v is a vacancy.", "notes": ["Spin lies in the d shell of Y. Except in high-spin d⁵ and octahedral d³, the missing orbital term can change its couplings by up to a factor of three, or even their sign.", "The quadrupole coupling of Al may be somewhat too small, through its PAW file."], "structure_in_HSE06": {"in_words": "One Y lies on a 4-fold site of Al, with 5 N at 2.15 to 3.03 Å. One Y lies on a 4-fold site of Al, with 5 N at 2.15 to 3.03 Å. Those two atoms are 3.13 Å apart.", "atoms_as_element_x_y_z_spin": ["Y 1.56 0.00 0.00 0.24", "Y -1.56 0.00 0.00 0.24", "N 0.00 -1.27 -0.77 0.04", "N 1.60 2.05 -0.71 0.03", "N -1.60 2.05 -0.71 0.03", "N -3.33 -1.12 -0.67 0.02", "N 3.33 -1.13 -0.67 0.02", "N -1.58 -0.08 2.21 0.02", "N 1.57 -0.08 2.21 0.02"]}, "spin_on_all_atoms_by_element": {"HSE06": {"Al": 0.24, "N": 0.28, "Y": 0.48}, "DD-PBE0": {"Al": 0.24, "N": 0.28, "Y": 0.47}, "r²SCAN": {"Al": 0.24, "N": 0.3, "Y": 0.46}, "PBEsol": {"Al": 0.29, "N": 0.33, "Y": 0.38}, "PBEsol on the mesh": {"Al": 0.25, "N": 0.3, "Y": 0.45}}, "isotopes": {"⁸⁹Y": {"I": "1/2", "γ/2π_MHz/T": -2.095, "natural_abundance_percent": 100.0, "tests_on_radicals": {"with pure d spin": "none", "with s-like spin": {"all_electron_a_in_HSE06_MHz": -782, "VASP's_error_percent": {"HSE06": 3, "r²SCAN": 4, "PBEsol": 3}}, "VASP's_error_in_b_in_HSE06_percent": 8}}, "²⁷Al": {"I": "5/2", "γ/2π_MHz/T": 11.103, "Q_barn": 0.1466, "natural_abundance_percent": 100.0, "tests_on_radicals": {"with s-like spin": {"all_electron_a_in_HSE06_MHz": 640, "VASP's_error_percent": {"HSE06": -1, "r²SCAN": -5, "PBEsol": 0}}, "with pure p spin": {"all_electron_a_in_HSE06_MHz": -118, "VASP's_error_percent": {"HSE06": 4, "r²SCAN": 11, "PBEsol": -4}}, "VASP's_error_in_b_in_HSE06_percent": 0}}, "¹⁴N": {"I": "1", "γ/2π_MHz/T": 3.078, "Q_barn": 0.02044, "natural_abundance_percent": 99.632, "tests_on_radicals": {"with s-like spin": {"all_electron_a_in_HSE06_MHz": 127, "VASP's_error_percent": {"HSE06": 2, "r²SCAN": 13, "PBEsol": 5}}, "with pure p spin": {"all_electron_a_in_HSE06_MHz": 26.2, "VASP's_error_percent": {"HSE06": 6, "r²SCAN": 67, "PBEsol": 22}}, "VASP's_error_in_b_in_HSE06_percent": 3}}}, "about_the_shells": "No symmetry was imposed on the runs. The approximate point group has those of the crystal's operations that keep the nearby atoms within 0.07 Å (0.2 Å in a flexible network, if its bonds match), and the main spins and their couplings within 15%, in HSE06 or on a mesh if one was run. Spins and tensors are averaged over it, since the supercell and its k-point often have less symmetry than the defect. Where they split like nuclei by more than that, the group found is too low. A shell is the nuclei of one element that lie about as far from the defect's middle and whose principal values match within about 5% of the largest, by symmetry or by chance. Its values are their mean, and its place, neighbours and axis are those of one of them. Only the defect's own atoms, those with the most spin and the most strongly coupled are given, and none that lies nearly as close to the defect's image in the next cell. The values are for one frozen structure, whose spin can be gathered on fewer atoms than ESR finds. A real centre that hops or tunnels between like distortions shows their average, and one on another of the host's sites may differ.", "approximate_point_group": "Cs", "shells": [{"nucleus": "⁸⁹Y", "count": 2, "role": "the defect's own and the one with the most spin in HSE06", "place_Å": "1.56 0.00 0.00", "neighbours": "5 N at 2.15 to 3.03 Å", "spin_on_each_atom": {"HSE06": 0.238, "DD-PBE0": 0.238, "r²SCAN": 0.23, "PBEsol": 0.189, "PBEsol on the mesh": 0.226}, "spin_in_its_sphere_in_HSE06": {"s": 0.011, "p": 0.076, "d": 0.139, "f": 0.011}, "isotropic_a_MHz": {"HSE06": -48.9, "DD-PBE0": -48.7, "r²SCAN": -44.3, "PBEsol": -43.6, "PBEsol on the mesh": -40.4}, "axial_b_MHz": {"HSE06": -11.0, "DD-PBE0": -11.1, "r²SCAN": -11.3, "PBEsol": -8.55, "PBEsol on the mesh": -10.8}, "principal_values_in_HSE06_MHz": [-71.0, -38.9, -36.8], "axis_of_b_in_HSE06": "0.83 -0.50 -0.26"}, {"nucleus": "²⁷Al", "count": 1, "place_Å": "0.00 2.66 0.02", "from_the_nearest_atom_with_the_most_spin_Å": 3.08, "neighbours": "4 N at 1.86 to 1.94 Å", "spin_on_each_atom": {"HSE06": 0.14, "DD-PBE0": 0.14, "r²SCAN": 0.14, "PBEsol": 0.112, "PBEsol on the mesh": 0.13}, "spin_in_its_sphere_in_HSE06": {"s": 0.004, "p": 0.017, "d": 0.013}, "isotropic_a_MHz": {"HSE06": 30.0, "DD-PBE0": 30.6, "r²SCAN": 35.9, "PBEsol": 42.3, "PBEsol on the mesh": 37.7}, "axial_b_MHz": {"HSE06": 8.85, "DD-PBE0": 8.86, "r²SCAN": 9.01, "PBEsol": 6.98, "PBEsol on the mesh": 8.48}, "principal_values_in_HSE06_MHz": [47.7, 21.1, 21.1], "axis_of_b_in_HSE06": "0.00 0.98 -0.21", "quadrupole_coupling_eQVzz/h_MHz": {"HSE06": -4.25, "DD-PBE0": -4.24, "r²SCAN": -3.94, "PBEsol": -4.21, "PBEsol on the mesh": -3.82}, "η_in_HSE06": 0.92}, {"nucleus": "²⁷Al", "count": 1, "place_Å": "0.00 4.43 2.52", "from_the_nearest_atom_with_the_most_spin_Å": 5.33, "neighbours": "4 N at 1.87 to 1.90 Å", "spin_on_each_atom": {"HSE06": 0.009, "DD-PBE0": 0.009, "r²SCAN": 0.01, "PBEsol": 0.01, "PBEsol on the mesh": 0.009}, "spin_in_its_sphere_in_HSE06": {"s": 0.003, "p": 0.003, "d": 0.001}, "isotropic_a_MHz": {"HSE06": 30.5, "DD-PBE0": 30.6, "r²SCAN": 33.5, "PBEsol": 37.0, "PBEsol on the mesh": 30.1}, "axial_b_MHz": {"HSE06": 1.3, "DD-PBE0": 1.31, "r²SCAN": 1.36, "PBEsol": 0.92, "PBEsol on the mesh": 1.23}, "principal_values_in_HSE06_MHz": [33.1, 29.2, 29.1], "axis_of_b_in_HSE06": "0.00 1.00 0.06", "quadrupole_coupling_eQVzz/h_MHz": {"HSE06": 2.41, "DD-PBE0": 2.41, "r²SCAN": 2.34, "PBEsol": 2.14, "PBEsol on the mesh": 2.26}, "η_in_HSE06": 0.58}, {"nucleus": "²⁷Al", "count": 2, "place_Å": "3.14 2.70 0.00", "from_the_nearest_atom_with_the_most_spin_Å": 3.13, "neighbours": "4 N at 1.82 to 1.91 Å", "spin_on_each_atom": {"HSE06": 0.007, "DD-PBE0": 0.007, "r²SCAN": 0.007, "PBEsol": 0.008, "PBEsol on the mesh": 0.007}, "spin_in_its_sphere_in_HSE06": {"s": 0.002, "p": 0.002, "d": 0.001}, "isotropic_a_MHz": {"PBEsol": 30.1, "PBEsol on the mesh": 21.0}, "axial_b_MHz": {"HSE06": 0.92, "DD-PBE0": 0.92, "r²SCAN": 0.92, "PBEsol": 0.7, "PBEsol on the mesh": 0.9}, "principal_values_in_HSE06_MHz": [23.7, 21.2, 20.8], "axis_of_b_in_HSE06": "0.55 0.45 0.70", "quadrupole_coupling_eQVzz/h_MHz": {"HSE06": 4.74, "DD-PBE0": 4.74, "r²SCAN": 4.61, "PBEsol": 4.52, "PBEsol on the mesh": 4.61}, "η_in_HSE06": 0.41}, {"nucleus": "¹⁴N", "count": 1, "place_Å": "0.00 2.64 1.96", "from_the_nearest_atom_with_the_most_spin_Å": 3.64, "neighbours": "4 Al at 1.87 to 1.94 Å", "spin_on_each_atom": {"HSE06": 0.045, "DD-PBE0": 0.045, "r²SCAN": 0.045, "PBEsol": 0.037, "PBEsol on the mesh": 0.04}, "spin_in_its_sphere_in_HSE06": {"s": 0.007, "p": 0.012}, "isotropic_a_MHz": {"HSE06": 21.5, "DD-PBE0": 21.5, "r²SCAN": 23.6, "PBEsol": 24.6, "PBEsol on the mesh": 20.3}, "core's_part_of_a_in_HSE06_MHz": -0.5, "axial_b_MHz": {"HSE06": 1.02, "DD-PBE0": 1.02, "r²SCAN": 1.11, "PBEsol": 0.7, "PBEsol on the mesh": 0.87}, "principal_values_in_HSE06_MHz": [23.5, 20.5, 20.4], "axis_of_b_in_HSE06": "0.00 0.73 0.68", "quadrupole_coupling_eQVzz/h_MHz": {"HSE06": 0.16, "DD-PBE0": 0.16, "r²SCAN": 0.16, "PBEsol": 0.18, "PBEsol on the mesh": 0.15}, "η_in_HSE06": 0.9}, {"nucleus": "²⁷Al", "count": 2, "caution": "Some of these results are doubtful; see the notes after them.", "place_Å": "3.14 -0.99 2.58", "from_the_nearest_atom_with_the_most_spin_Å": 3.18, "neighbours": "4 N at 1.85 to 1.90 Å", "spin_on_each_atom": {"HSE06": 0.005, "DD-PBE0": 0.005, "r²SCAN": 0.005, "PBEsol": 0.006, "PBEsol on the mesh": 0.004}, "spin_in_its_sphere_in_HSE06": {"s": 0.002, "p": 0.001}, "isotropic_a_MHz": {"HSE06": 20.5, "DD-PBE0": 20.7, "r²SCAN": 21.6, "PBEsol": 28.1, "PBEsol on the mesh": 18.0}, "axial_b_MHz": {"HSE06": 0.67, "DD-PBE0": 0.68, "r²SCAN": 0.67, "PBEsol": 0.47, "PBEsol on the mesh": 0.63}, "principal_values_in_HSE06_MHz": [21.9, 19.9, 19.7], "axis_of_b_in_HSE06": "0.69 -0.68 0.25", "quadrupole_coupling_eQVzz/h_MHz": {"HSE06": -2.71, "DD-PBE0": -2.71, "r²SCAN": -2.57, "PBEsol": -2.42, "PBEsol on the mesh": -2.48}, "η_in_HSE06": 0.39, "notes_on_the_results": {"caution": ["Between the one k-point and the mesh, PBEsol differs by over a third in this shell's largest hyperfine coupling, so every method is rough there."]}}, {"nucleus": "¹⁴N", "count": 2, "place_Å": "-1.60 2.05 -0.71", "from_the_nearest_atom_with_the_most_spin_Å": 2.17, "neighbours": "3 Al at 1.82 to 1.86 Å and 1 Y at 2.17 Å", "spin_on_each_atom": {"HSE06": 0.035, "DD-PBE0": 0.035, "r²SCAN": 0.035, "PBEsol": 0.03, "PBEsol on the mesh": 0.034}, "spin_in_its_sphere_in_HSE06": {"s": 0.004, "p": 0.009}, "isotropic_a_MHz": {"PBEsol": 16.0}, "core's_part_of_a_in_HSE06_MHz": -0.46, "axial_b_MHz": {"HSE06": 0.99, "DD-PBE0": 1.0, "r²SCAN": 1.04, "PBEsol": 0.7, "PBEsol on the mesh": 1.01}, "principal_values_in_HSE06_MHz": [15.3, 12.5, 12.1], "axis_of_b_in_HSE06": "0.93 -0.27 0.25", "quadrupole_coupling_eQVzz/h_MHz": {"HSE06": -1.31, "DD-PBE0": -1.32, "r²SCAN": -1.29, "PBEsol": -1.24, "PBEsol on the mesh": -1.22}, "η_in_HSE06": 0.26}, {"nucleus": "²⁷Al", "count": 1, "place_Å": "0.00 -2.88 0.00", "from_the_nearest_atom_with_the_most_spin_Å": 3.28, "neighbours": "4 N at 1.79 to 1.92 Å", "spin_on_each_atom": {"HSE06": 0.004, "DD-PBE0": 0.004, "r²SCAN": 0.004, "PBEsol": 0.005, "PBEsol on the mesh": 0.006}, "spin_in_its_sphere_in_HSE06": {"s": 0.001, "p": 0.001, "d": 0.001}, "isotropic_a_MHz": {"PBEsol": 17.4, "PBEsol on the mesh": 11.5}, "axial_b_MHz": {"HSE06": 0.47, "DD-PBE0": 0.48, "r²SCAN": 0.47, "PBEsol": 0.41, "PBEsol on the mesh": 0.68}, "principal_values_in_HSE06_MHz": [11.6, 10.5, 9.89], "axis_of_b_in_HSE06": "0.00 -0.46 0.89", "quadrupole_coupling_eQVzz/h_MHz": {"HSE06": 4.68, "DD-PBE0": 4.68, "r²SCAN": 4.53, "PBEsol": 4.44, "PBEsol on the mesh": 4.39}, "η_in_HSE06": 0.9}], "agreement_between_methods": {"about": "Each is against HSE06. The overlap is 1 − Σ|s − s′|/Σ(|s| + |s′|) over all atoms, and is 1 where their spins are the same. The counts and the mean are over the shells above that have a principal value of 5 MHz or more in HSE06, and the mean is of the changes' sizes, in the principal value whose axis lies nearest to that of HSE06's largest. DD-PBE0 has nearly HSE06's share of exact exchange in this host, so their agreement is little test.", "DD-PBE0": {"overlap_of_the_atoms'_spins": 1.0, "shells_with_the_same_sign_of_a": "8 of 8", "same_strongest_shell": true, "mean_change_in_the_largest_principal_value_percent": 1}, "r²SCAN": {"overlap_of_the_atoms'_spins": 0.98, "shells_with_the_same_sign_of_a": "8 of 8", "same_strongest_shell": true, "mean_change_in_the_largest_principal_value_percent": 8}, "PBEsol": {"overlap_of_the_atoms'_spins": 0.85, "shells_with_the_same_sign_of_a": "8 of 8", "same_strongest_shell": true, "mean_change_in_the_largest_principal_value_percent": 25}}, "host_crystal": {"space_group": "P6_3mc", "primitive_cell_Å": ["3.1071 0.0000 0.0000", "-1.5536 2.6908 0.0000", "0.0000 0.0000 4.9789"], "supercell_matrix": [[-4, 0, 0], [1, -2, 2], [2, 5, 0]], "nearest_image_Å": 12.4}, "run_times": ["a rough start in PBEsol or PBEsol+U, an HSE06 relaxation, and the couplings in HSE06 and then in the three other methods, and in PBEsol on a mesh, in VASP (160 atoms): 3,888 s on 16 vCPUs (AMD EPYC)."]}